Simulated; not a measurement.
{"formula": "CoPd6Zn", "space_group": "P4/mmm", "property": "magnetic moments under pressure", "method": {"name": "r²SCAN, from cells of slightly less and more volume with the shape and atoms relaxed, at 0 K", "program": "dft", "known_error": "In our tests of r²SCAN on three strongly magnetic metals, the net moment's fall with pressure was within 12% of the measured one in two of them, but three times too small in YFe₂, and in 29 crystals whose d ln m/d ln V was 1 or more, another meta-GGA found no magnetic order in half, and typically differed by a factor of two in the rest."}, "notes": ["The remaining notes are on the crystal's structure and ground state.", "r²SCAN puts the magnetic metals Cr, Fe and Co too low in energy beside many of their compounds, so one that has been made can seem unstable, most of all where that element is among its competing phases.", "r²SCAN can give a metal moments that are too large, or that the real one lacks, and can choose the wrong order."], "values": {"log_moment_slope_with_log_volume": 0.55, "hydrostatic_bulk_modulus_GPa": 172}, "structure": {"cell": {"a": 3.835, "c": 7.811}, "sites": [["Co", "1a", 0, 0, 0], ["Pd", "1c", 0.5, 0.5, 0], ["Pd", "1d", 0.5, 0.5, 0.5], ["Pd", "4i", 0, 0.5, 0.2471], ["Zn", "1b", 0, 0, 0.5]], "relaxed_in": "r²SCAN", "starting_structure": "a calculated one from the Alexandria database"}, "ground_state": {"method": "r²SCAN", "program": "dft", "energy_above_hull_meV_per_atom": 35, "magnetic_order": "ferromagnetic"}, "notes_on_the_results": {"notes": ["With 2% less and more volume (steps of 0.02 in ln V), and the shape and atoms relaxed, in the same magnetic order, the pressure changes by +3.64 and −3.26 GPa, which is a bulk modulus of 172 GPa. Each 1% of volume changes a by 0.30% and c by 0.39%.", "The integral of the spin density's size, which is 0.51 μB per atom, changes by −1.17% when squeezed and by +1.05% when stretched, so d ln m/d ln V is 0.55. The net moment changes by −0.046 and +0.044 μB per formula unit."]}, "run_times": {"this_property": ["r²SCAN relaxation in a fixed cell, 7 runs (8 atoms, 810 k-points, spin-polarised): from 20 s (3 steps) to 28 s (1 step) on 16 vCPUs, summing to 2.6 min."]}}